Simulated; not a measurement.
{"formula": "Pd3AuSn6", "space_group": "R-3m", "property": "Mössbauer parameters", "of": {"nucleus": "197Au"}, "method": {"name": "r²SCAN", "program": "dft", "known_error": "Those of linear gold(I) were 11 to 38% too small, and those of square-planar gold(III) up to 1.9 mm/s off, most of all where the measured one is near zero."}, "notes": ["Spin–orbit coupling is left out, which can move the gradients at and beside Au and Sn. In our tests it moved some heavy elements' by next to nothing, and Bi's in Bi₂Se₃ by over half.", "The line was fitted to shifts from −1.47 to +2.45 mm/s, so one outside that range may be further off."], "structure": {"cell": {"a": 4.419, "c": 39.393}, "sites": [["Pd", "3a", 0, 0, 0], ["Pd", "6c", 0, 0, 0.43], ["Au", "3b", 0, 0, 0.5], ["Sn", "6c", 0, 0, 0.073], ["Sn", "6c", 0, 0, 0.2032], ["Sn", "6c", 0, 0, 0.36]], "relaxed_in": "r²SCAN", "starting_structure": "a guess, made by putting other elements into another crystal's structure, and relaxing or resizing it with learned potentials"}, "values": {"sites": {"Au": {"isomer_shift_mm_per_s": null, "quadrupole_splitting_mm_per_s": -2.23, "Vzz_1e21_V_per_m2": -21.0, "asymmetry": 0, "Vzz_axis": "along c (towards a neighbouring Pd)"}}}, "ground_state": {"method": "r²SCAN", "program": "dft", "energy_above_hull_meV_per_atom": 3, "magnetic_order": "none"}, "notes_on_the_results": {"notes": ["The parameters are for atoms at rest. Velocities are for the γ ray of 77.3 keV. The splitting has the sign of eQVzz, for the ground level's tabulated quadrupole moment Q of +547 mb (Stone, IAEA, INDC(NDS)-0833, 2021).", "At Au the isomer shift comes out as +2.82 mm/s.", "By Löwdin's projections in the DFT code, Au's d orbitals hold 9.63 electrons, and dxy + dx²−y² − (dxz + dyz)/2 − dz² is 0.00, with z along the axis of Vzz. These counts move charge from anions to cations, so they compare only between sites with like neighbours, and to about 0.03 electron. A positive imbalance makes Vzz more positive, but uneven p orbitals, which aren't counted, often outweigh it.", "The isomer shift is against a source in Pt, from the density at the nucleus by a straight line that is fitted to the measured shifts of 12 sites. It misses those by nearly a fifth of their range, so the shift isn't given as a value."]}, "run_times": {"this_property": ["r²SCAN single point with electric field gradients (10 atoms, 2,000 k-points): 3.8 min on 4 vCPUs (Intel Xeon).", "r²SCAN single point with electric field gradients on a coarser k-mesh as a check (10 atoms, 1,024 k-points): 72 s on 4 vCPUs (Intel Xeon).", "r²SCAN single point (10 atoms, 432 k-points): 26 s on 4 vCPUs (AMD EPYC).", "Together these used 22 vCPU-minutes."]}}